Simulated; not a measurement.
{"formula": "Mn3Fe2Sn(PO4)6", "space_group": "P1", "property": "magnetic ground state among collinear orders", "method": {"name": "r²SCAN+U (U = 1.7 eV on Mn and 2.5 eV on Fe)", "program": "dft", "known_error": "On oxides and halides with a U in our tests, it told rightly whether a magnet has a net moment or is an antiferromagnet in 158 of 184, missed measured ordered moments by 0.3 μB on average, and gave an order to 10 of 11 that really have none. Its competing phases and elements may have used any of our builds. Put on one zero, their energies agreed within 0.13 meV per atom in nine of ten, but about one magnetic run in fifty ended in another state."}, "notes": ["The moments are spins alone, and a site's is that within a sphere whose radius is about 0.4 of its atom's shortest bond.", "A label such as Mn1 counts that element's sites, in the structure's order.", "The values with spin–orbit coupling rest on a further run, with no atom moved and the spins started along c. All the others leave it out.", "In our tests on oxides, the gap in r²SCAN with a U missed measured ones by 0.5 eV on average, and was about as often too wide as too narrow.", "With a U, an order of the d orbitals can distort a crystal far more than it really does."], "caution": "Some of these results are doubtful; see the notes after them.", "values": {"magnetic_order": "ferrimagnetic", "kind_of_order_is_decided_in_this_method": false, "net_moment_μB_per_formula_unit": 5.0, "magnetisation_T": 0.13, "site_moments_μB": {"Mn1": 3.29, "Mn2": -2.54, "Mn3": 3.31, "Fe1": -3.49, "Fe2": 3.47, "O8": 0.04, "O4": -0.03, "O1": 0.04, "O22": 0.06}, "with_spin_orbit": {"sizes_of_spin_moments_μB": {"Mn": {"from": 2.54, "to": 3.3}, "Fe": 3.48}, "net_spin_moment_μB_per_formula_unit": 5.0}, "without_it_on_the_same_k_points": {"sizes_of_spin_moments_μB": {"Mn": {"from": 2.54, "to": 3.31}, "Fe": 3.48}, "net_spin_moment_μB_per_formula_unit": 5.0}, "list_of_orders": [{"order": "the ground state's order (spins opposed in none of the Fe2–Mn1 pairs at 2.89 Å, all of the Fe1–Mn3 pairs at 2.95 Å, none of the Fe1–Mn2 pairs at 2.99 Å, all of the Mn1–Mn2 pairs at 4.41 Å and all of the Fe1–Mn1 pairs at 4.92 Å)", "energy_meV_per_magnetic_atom": -1.6}, {"order": "spins opposed in none of the Fe2–Mn1 pairs at 2.89 Å, none of the Fe1–Mn3 pairs at 2.95 Å, none of the Fe1–Mn2 pairs at 2.99 Å, all of the Mn1–Mn2 pairs at 4.41 Å and all of the Fe1–Mn1 pairs at 4.92 Å", "energy_meV_per_magnetic_atom": -0.9}, {"order": "spins opposed in none of the Fe2–Mn1 pairs at 2.89 Å, none of the Fe1–Mn3 pairs at 2.95 Å, none of the Fe1–Mn2 pairs at 2.99 Å, all of the Mn1–Mn2 pairs at 4.41 Å and none of the Fe1–Mn1 pairs at 4.92 Å", "energy_meV_per_magnetic_atom": -0.5}, {"order": "spins opposed in all of the Fe2–Mn1 pairs at 2.89 Å, all of the Fe1–Mn3 pairs at 2.95 Å, none of the Fe1–Mn2 pairs at 2.99 Å, all of the Mn1–Mn2 pairs at 4.41 Å and all of the Fe1–Mn1 pairs at 4.92 Å", "energy_meV_per_magnetic_atom": -0.1}, {"order": "parallel spins", "energy_meV_per_magnetic_atom": 0}, {"order": "Fe opposed to Mn (spins opposed in all of the Fe2–Mn1 pairs at 2.89 Å, all of the Fe1–Mn3 pairs at 2.95 Å, all of the Fe1–Mn2 pairs at 2.99 Å, none of the Mn1–Mn2 pairs at 4.41 Å and all of the Fe1–Mn1 pairs at 4.92 Å)", "energy_meV_per_magnetic_atom": 4.7}]}, "structure": {"cell": {"a": 8.415, "b": 8.421, "c": 8.567, "alpha": 118.83, "beta": 91.11, "gamma": 119.28}, "sites": [["Mn", "1a", 0, 0, 0], ["Mn", "1a", 0.2066, 0.5685, 0.7865], ["Mn", "1a", 0.4878, 0.9919, 0.5016], ["Fe", "1a", 0.3553, 0.2852, 0.6463], ["Fe", "1a", 0.8517, 0.2703, 0.1368], ["Sn", "1a", 0.708, 0.5683, 0.2863], ["P", "1a", 0.1024, 0.779, 0.5989], ["P", "1a", 0.3007, 0.4837, 0.0912], ["P", "1a", 0.3891, 0.065, 0.1806], ["P", "1a", 0.5964, 0.7832, 0.6908], ["P", "1a", 0.8154, 0.5042, 0.8973], ["P", "1a", 0.8917, 0.0899, 0.4058], ["O", "1a", 0.0303, 0.8888, 0.742], ["O", "1a", 0.0938, 0.2675, 0.5678], ["O", "1a", 0.1045, 0.2952, 0.0673], ["O", "1a", 0.1674, 0.6575, 0.639], ["O", "1a", 0.2423, 0.1096, 0.1489], ["O", "1a", 0.2662, 0.959, 0.5805], ["O", "1a", 0.2836, 0.4568, 0.897], ["O", "1a", 0.3394, 0.6947, 0.2505], ["O", "1a", 0.346, 0.845, 0.0178], ["O", "1a", 0.4041, 0.0932, 0.3733], ["O", "1a", 0.4316, 0.6047, 0.7117], ["O", "1a", 0.4618, 0.451, 0.1122], ["O", "1a", 0.54, 0.9124, 0.6589], ["O", "1a", 0.5915, 0.2435, 0.1983], ["O", "1a", 0.6173, 0.3444, 0.743], ["O", "1a", 0.6423, 0.6481, 0.526], ["O", "1a", 0.7324, 0.1038, 0.474], ["O", "1a", 0.7629, 0.9519, 0.8809], ["O", "1a", 0.8007, 0.4548, 0.0533], ["O", "1a", 0.8674, 0.8738, 0.3465], ["O", "1a", 0.8712, 0.7364, 0.9847], ["O", "1a", 0.9038, 0.1278, 0.2485], ["O", "1a", 0.9424, 0.5938, 0.3997], ["O", "1a", 0.9697, 0.4713, 0.8256]], "relaxed_in": "r²SCAN+U (U = 1.7 eV on Mn and 2.5 eV on Fe)", "starting_structure": "a calculated one from the Alexandria database"}, "ground_state": {"method": "r²SCAN+U", "program": "dft", "energy_above_hull_meV_per_atom": 70}, "notes_on_the_results": {"notes": ["By their coarse meshes of k-points, the list's energies can be several meV off.", "The crystal's relaxation began in space group R3 with 36 atoms in the primitive cell, and didn't keep that symmetry.", "The magnetic order is undecided, since the lowest states are too close to rank with confidence. One of them has opposed spins and no net moment, and the values are for another. Spins are parallel out to 2.89 Å, and opposed in all of the Fe1–Mn3 pairs at 2.95 Å and in none of the Fe1–Mn2 pairs at 2.99 Å.", "This is the lowest state found from 44 collinear starts. The list's distances and energies, per Mn or Fe atom, are from rougher runs with fewer k-points, on the structure relaxed from parallel spins. With the full k-points, and relaxed only where that promised a gain, this state lies 1.5 meV per Mn or Fe atom below parallel spins. Relaxing this order promised next to no gain, so its structure is the one to which the parallel start relaxed. In the rougher runs, an opposed order at −0.5 meV per Mn or Fe atom has a gap in r²SCAN+U that is 0.08 eV wider than parallel spins'. The list leaves out further states, from −0.3 up.", "The electrons with a U may settle in several states, and this is the lowest that a search found in this cell. The orbitals with a U have less symmetry than the starting structure, and the atoms were free to follow. A run that starts from free atoms' orbitals, with high parallel spins, ends instead in a metal. That lies 3 meV per atom above the lowest state that a search of the orbitals finds, with both on a starting guess that a learned potential had relaxed and DFT hadn't."]}}